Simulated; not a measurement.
{"formula": "Sr2V2O7", "space_group": "Cmc2_1", "property": "electric field gradients and quadrupole couplings", "method": {"name": "r²SCAN", "program": "dft", "known_error": "In our tests on 74 crystals, 83 quadrupole couplings of various elements lay typically 10% from the measured ones, and within 25% four times in five, though small ones can be far off."}, "notes": ["The gradients are for atoms at rest. Vzz is the tensor's principal value of largest size. A coupling is the size of eQVzz/h, for the isotope's tabulated quadrupole moment Q (Stone, IAEA, INDC(NDS)-0833, 2021). A site's number counts its element's sites in the structure's order.", "The remaining notes are on the crystal's structure and ground state.", "The gap in r²SCAN is typically 20 to 30% too narrow, by our tests."], "caution": "The crystal's structure or ground state is in some doubt; see the notes after the results.", "structure": {"cell": {"a": 3.704, "b": 25.647, "c": 5.846}, "sites": [["Sr", "4a", 0, 0.0489, 0], ["Sr", "4a", 0, 0.1983, 0.3707], ["V", "4a", 0, 0.334, 0.4077], ["V", "4a", 0, 0.4333, 0.0029], ["O", "4a", 0, 0.0556, 0.5521], ["O", "4a", 0, 0.1532, 0.9677], ["O", "4a", 0, 0.2843, 0.6091], ["O", "4a", 0, 0.3005, 0.1673], ["O", "4a", 0, 0.3826, 0.8276], ["O", "4a", 0, 0.4047, 0.3032], ["O", "4a", 0, 0.4863, 0.811]], "relaxed_in": "r²SCAN", "starting_structure": "a guess, made by putting other elements into another crystal's structure, and relaxing or resizing it with learned potentials"}, "values": {"sites": {"Sr1": {"Vzz_1e21_V_per_m2": 6.29, "asymmetry": 0.54, "isotope": "87Sr", "quadrupole_coupling_size_MHz": 46.4, "highest_NQR_line_MHz": 7.55}, "Sr2": {"Vzz_1e21_V_per_m2": 8.28, "asymmetry": 0.1, "isotope": "87Sr", "quadrupole_coupling_size_MHz": 61.1, "highest_NQR_line_MHz": 10.2}, "V1": {"Vzz_1e21_V_per_m2": -7.87, "asymmetry": 0.38, "Vzz_axis": "towards a neighbouring O", "isotope": "51V", "quadrupole_coupling_size_MHz": 9.89, "highest_NQR_line_MHz": 2.09}, "V2": {"Vzz_1e21_V_per_m2": -6.23, "asymmetry": 0.6, "Vzz_axis": "at 89° to its shortest bond (to O)", "isotope": "51V", "quadrupole_coupling_size_MHz": 7.83, "highest_NQR_line_MHz": 1.61}, "O1": {"Vzz_1e21_V_per_m2": 6.45, "asymmetry": 0.68, "isotope": "17O", "quadrupole_coupling_size_MHz": 3.99, "highest_NQR_line_MHz": 1.11}, "O2": {"Vzz_1e21_V_per_m2": 7.17, "asymmetry": 0.71, "isotope": "17O", "quadrupole_coupling_size_MHz": 4.44, "highest_NQR_line_MHz": 1.23}, "O3": {"Vzz_1e21_V_per_m2": 2.1, "asymmetry": 0.52, "isotope": "17O", "quadrupole_coupling_size_MHz": 1.3, "highest_NQR_line_MHz": 0.371}, "O4": {"Vzz_1e21_V_per_m2": -2.34, "asymmetry": 0.25, "isotope": "17O", "quadrupole_coupling_size_MHz": 1.45, "highest_NQR_line_MHz": 0.429}, "O5": {"Vzz_1e21_V_per_m2": -2.07, "asymmetry": 0.17, "isotope": "17O", "quadrupole_coupling_size_MHz": 1.28, "highest_NQR_line_MHz": 0.382}, "O6": {"Vzz_1e21_V_per_m2": 5.93, "asymmetry": 0.41, "isotope": "17O", "quadrupole_coupling_size_MHz": 3.67, "highest_NQR_line_MHz": 1.07}, "O7": {"Vzz_1e21_V_per_m2": 2.9, "asymmetry": 0.12, "isotope": "17O", "quadrupole_coupling_size_MHz": 1.8, "highest_NQR_line_MHz": 0.537}}}, "ground_state": {"method": "r²SCAN", "program": "dft", "energy_above_hull_meV_per_atom": 92, "magnetic_order": "none"}, "notes_on_the_results": {"notes": ["By Löwdin's projections, V1's d orbitals hold 3.20 electrons, and dxy + dx²−y² − (dxz + dyz)/2 − dz² is −0.05, with z along the axis of Vzz; V2's d orbitals hold 3.21 electrons, and dxy + dx²−y² − (dxz + dyz)/2 − dz² is −0.04, with z along the axis of Vzz. These counts move charge from anions to cations, so they compare only between sites with like neighbours, and to about 0.03 electron. A positive imbalance makes Vzz more positive, but uneven p orbitals, which aren't counted, often outweigh it.", "The remaining notes are on the crystal's structure and ground state.", "The crystal lies 92 meV per atom above another structure of this formula, in space group P4_1."]}, "run_times": {"this_property": ["r²SCAN single point with electric field gradients (22 atoms, 160 k-points): 58 s on 4 vCPUs (AMD EPYC).", "r²SCAN single point (22 atoms, 160 k-points): 74 s on 4 vCPUs (AMD EPYC).", "Together these used 8.8 vCPU-minutes."]}}